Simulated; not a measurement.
{"formula": "Co2NiGa8", "space_group": "Cmmm", "property": "plasma frequency and Fermi velocity", "method": {"name": "r²SCAN", "program": "The DFT code and BoltzTraP2 26.3.1", "known_error": "In our tests on 28 metals, its plasma frequencies missed the measured ones by 13% in the median and were mostly too high, most of all in the magnets Fe and FeSn, at 1.7 and 2.6 times the measured."}, "notes": ["BoltzTraP2 interpolated the bands from 1377 irreducible k-points. The sums over the Fermi surface are at 300 K, without spin–orbit coupling. The plasma frequency is Drude's, unscreened. All electrons are taken to have one mean free path λ, which isn't calculated. Correlations that make electrons heavier are left out.", "The remaining notes are on the crystal's structure and ground state.", "r²SCAN puts the magnetic metals Cr, Fe and Co too low in energy beside many of their compounds, so one that has been made can seem unstable, most of all where that element is among its competing phases."], "values": {"plasma_frequency_eV": 3.93, "rms_fermi_velocity_1e5_m_per_s": 4.35, "resistivity_times_mean_free_path_1e-16_ohm_m2": 16.1, "lowest_plasma_frequency_eV": 3.09, "highest_plasma_frequency_eV": 4.91, "resistivity_times_mean_free_path_along_best_axis_1e-16_ohm_m2": 11.9, "resistivity_times_mean_free_path_along_worst_axis_1e-16_ohm_m2": 23.7}, "structure": {"cell": {"a": 8.021, "b": 10.56, "c": 4.055}, "sites": [["Co", "4i", 0, 0.2475, 0], ["Ni", "2a", 0, 0, 0], ["Ga", "4j", 0, 0.1293, 0.5], ["Ga", "4j", 0, 0.3816, 0.5], ["Ga", "8p", 0.2411, 0.3754, 0]], "relaxed_in": "r²SCAN", "starting_structure": "a calculated one from the Alexandria database"}, "ground_state": {"method": "r²SCAN", "program": "dft", "energy_above_hull_meV_per_atom": 67, "magnetic_order": "none"}, "notes_on_the_results": {"notes": ["The plasma frequency is 4.91 eV along c, 3.57 along a and 3.09 along b, with a root mean square of 3.93. On their own k-mesh, these sums have 0.49 states per eV and atom at the Fermi level.", "The resistivity times λ is 11.9 × 10⁻¹⁶ Ω m² along c, 16.7 along a and 23.7 along b, with a harmonic mean of 16.1."]}, "run_times": {"this_property": ["r²SCAN single point with band energies, 7 runs (11 atoms, 250 k-points): from 11 s (bands at 74 k-points) to 43 s (bands at 320 k-points) on 16 vCPUs, summing to 2.5 min.", "BoltzTraP2, band interpolation and Boltzmann transport, 4 runs (11 atoms, 9 bands): from 5 s (74 irreducible k-points) to 14 s (1,377 irreducible k-points) on 4 vCPUs (Intel Xeon), summing to 33 s.", "Together these used 41 vCPU-minutes."]}}